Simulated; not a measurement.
{"series": "Capture at the levels of Ni_Al in wurtzite AlN", "what_changes": "the charge", "about": "These values are gathered from the members' own records, and the series may have further members that aren't given here. A pair of members is compared in the methods that have both. The methods disagree on it if two put it in opposite orders, each by more than any stated margin, and it's otherwise too close to tell if one is within that margin. Signs are counted likewise. A percentage is null where the mean size is within the margin. Agreement between methods doesn't show that they're right.", "quantities": [{"quantity": "the level above the valence band, in eV", "methods_and_checks": ["DFT, in supercells of 120 to 224 sites, with the screened hybrid HSE06, r²SCAN with 1/ε∞ of exact exchange (DD-r²SCAN), the middle-range hybrid HISS and plain r²SCAN. Each has its own band edges and its own curves, along the line between the two charges' minima. A small v is a vacancy. HSE06's levels passed their lab check, missing 55 measured ones, mostly in Si, Ge and GaN, by 0.13 eV on average (10% of the gap), while HISS's and r²SCAN's failed it. HSE06's differences within a host missed by 0.14 eV, nearly their own mean size, its only three in oxides were about 0.4 eV too shallow, and no gate oxide or silicon nitride was checked."], "members": [{"member": "(+1/0)", "HSE06": 0.19, "DD-r²SCAN": 0.53, "HISS": 0.41, "r²SCAN": 0.09}, {"member": "(0/-1)", "HSE06": 2.21, "DD-r²SCAN": 2.51, "HISS": 2.34, "r²SCAN": 2.02}, {"member": "(-1/-2)", "HSE06": 4.77, "DD-r²SCAN": 5.64, "HISS": 5.25, "r²SCAN": 4.17}], "agreement": {"margin": 0.03, "all methods": {"on_each_member's_sign": {"agree": 3, "disagree": 0}, "on_each_pair's_order": {"agree": 3, "disagree": 0}}, "DD-r²SCAN against HSE06": {"on_each_member's_sign": {"agree": 3, "disagree": 0}, "on_each_pair's_order": {"agree": 3, "disagree": 0}, "mean_difference": 0.503, "mean_absolute_difference_as_percent_of_the_mean_size": 21.1, "mean_absolute_difference_in_changes_between_members_as_percent_of_their_mean_size": 12.4}, "HISS against HSE06": {"on_each_member's_sign": {"agree": 3, "disagree": 0}, "on_each_pair's_order": {"agree": 3, "disagree": 0}, "mean_difference": 0.277, "mean_absolute_difference_as_percent_of_the_mean_size": 11.6, "mean_absolute_difference_in_changes_between_members_as_percent_of_their_mean_size": 7.6}, "r²SCAN against HSE06": {"on_each_member's_sign": {"agree": 3, "disagree": 0}, "on_each_pair's_order": {"agree": 3, "disagree": 0}, "mean_difference": -0.297, "mean_absolute_difference_as_percent_of_the_mean_size": 12.4, "mean_absolute_difference_in_changes_between_members_as_percent_of_their_mean_size": 10.9}}}, {"quantity": "the mean of the two charges' relaxation energies, in eV", "methods_and_checks": ["DFT, in supercells of 120 to 224 sites, with the screened hybrid HSE06, r²SCAN with 1/ε∞ of exact exchange (DD-r²SCAN), the middle-range hybrid HISS and plain r²SCAN. Each has its own band edges and its own curves, along the line between the two charges' minima. A small v is a vacancy. These missed their lab check: 20 in HSE06, mostly in GaN, were too large by 0.17 eV on average (53% of their mean), as an offset and not a factor, though changes within a host were good to 28%."], "members": [{"member": "(+1/0)", "note": "r²SCAN's rests on an extended curve.", "HSE06": 0.5, "DD-r²SCAN": 0.56, "HISS": 0.61, "r²SCAN": 0.45}, {"member": "(0/-1)", "HSE06": 0.67, "DD-r²SCAN": 0.73, "HISS": 0.74, "r²SCAN": 0.6}, {"member": "(-1/-2)", "HSE06": 0.67, "DD-r²SCAN": 0.66, "HISS": 0.7, "r²SCAN": 0.74}], "agreement": {"margin": 0.03, "all methods": {"on_each_member's_sign": {"agree": 3, "disagree": 0}}, "DD-r²SCAN against HSE06": {"on_each_member's_sign": {"agree": 3, "disagree": 0}, "on_each_pair's_order": {"disagree": 0}, "mean_difference": 0.0367, "mean_absolute_difference_as_percent_of_the_mean_size": 7.1, "mean_absolute_difference_in_changes_between_members_as_percent_of_their_mean_size": 41.2}, "HISS against HSE06": {"on_each_member's_sign": {"agree": 3, "disagree": 0}, "on_each_pair's_order": {"disagree": 0}, "mean_difference": 0.07, "mean_absolute_difference_as_percent_of_the_mean_size": 11.4, "mean_absolute_difference_in_changes_between_members_as_percent_of_their_mean_size": 47.1}, "r²SCAN against HSE06": {"on_each_member's_sign": {"agree": 3, "disagree": 0}, "on_each_pair's_order": {"disagree": 0}, "mean_difference": -0.0167, "mean_absolute_difference_as_percent_of_the_mean_size": 10.3, "mean_absolute_difference_in_changes_between_members_as_percent_of_their_mean_size": 82.4}}}, {"quantity": "the classical barrier to capturing an electron, in eV, where the level is in the gap and the curves give one under 2.5", "methods_and_checks": ["DFT, in supercells of 120 to 224 sites, with the screened hybrid HSE06, r²SCAN with 1/ε∞ of exact exchange (DD-r²SCAN), the middle-range hybrid HISS and plain r²SCAN. Each has its own band edges and its own curves, along the line between the two charges' minima. A small v is a vacancy. These missed their lab check: half of 16 in HSE06 were 0.12 to 2.3 eV where the measured activation energy is under 0.09, so a high one doesn't show that the real capture is slow."], "members": [{"member": "(+1/0)", "note": "HSE06's is over 2.5."}, {"member": "(0/-1)", "note": "HSE06's is over 2.5. r²SCAN's rests on an extended curve."}, {"member": "(-1/-2)", "note": "r²SCAN's rests on an extended curve.", "HSE06": 0.02, "DD-r²SCAN": 0.06, "r²SCAN": 0.01}]}, {"quantity": "the classical barrier to capturing a hole, in eV, where the level is in the gap and the curves give one under 2.5", "methods_and_checks": ["DFT, in supercells of 120 to 224 sites, with the screened hybrid HSE06, r²SCAN with 1/ε∞ of exact exchange (DD-r²SCAN), the middle-range hybrid HISS and plain r²SCAN. Each has its own band edges and its own curves, along the line between the two charges' minima. A small v is a vacancy. These missed their lab check: half of 16 in HSE06 were 0.12 to 2.3 eV where the measured activation energy is under 0.09, so a high one doesn't show that the real capture is slow."], "members": [{"member": "(+1/0)", "HSE06": 0.05, "DD-r²SCAN": 0.0, "HISS": 0.01, "r²SCAN": 0.07}, {"member": "(0/-1)", "note": "DD-r²SCAN's rests on an extended curve."}, {"member": "(-1/-2)", "note": "HSE06's is over 2.5."}]}]}